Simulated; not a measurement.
{"formula": "La4Ce3YN8", "space_group": "R-3m", "property": "a calculation that gave no result", "of": {"calculation": "the phonons' Boltzmann equation", "settings": {"functional": "r2SCAN", "temperature": 300, "grain": 100}}, "method": {"name": "the phonons' Boltzmann equation, for the crystal as relaxed in r²SCAN", "program": "dft"}, "notes": ["The remaining notes are on the crystal's structure and ground state.", "r²SCAN leaves the 4f electron of trivalent Ce at the Fermi level, which can make an insulator a metal. A partly filled 4f shell has several states in r²SCAN, and a calculation can end in one that is up to 0.1 eV per atom above the lowest.", "r²SCAN can give a metal moments that are too large, or that the real one lacks, and can choose the wrong order."], "caution": "The crystal's structure or ground state is in some doubt; see the notes after the results.", "structure": {"cell": {"a": 7.268, "c": 17.936}, "sites": [["La", "3a", 0, 0, 0], ["La", "9e", 0.5, 0, 0], ["Ce", "9d", 0.5, 0, 0.5], ["Y", "3b", 0, 0, 0.5], ["N", "6c", 0, 0, 0.2437], ["N", "18h", 0.1668, 0.8332, 0.0896]], "relaxed_in": "r²SCAN", "starting_structure": "a calculated one from the Alexandria database"}, "ground_state": {"method": "r²SCAN", "program": "dft", "energy_above_hull_meV_per_atom": 13, "magnetic_order": "ferromagnetic", "kind_of_order_is_decided_in_this_method": false}, "notes_on_the_results": {"notes": ["The conductivity isn't settled, since in 2 of the first 2 pairs of displaced supercells the electrons settled with other magnetic moments than the crystal's at rest. The supercells have other k-points and another smearing than the ground state, which can change a metal's moments too.", "The remaining notes are on the crystal's structure and ground state.", "The magnetic order is undecided, since the lowest states are too close to rank with confidence."]}, "run_times": {"this_calculation": ["Drawing of randomly displaced supercells: 2 s on 4 vCPUs (AMD EPYC).", "r²SCAN single point, 4 runs (24 k-points, spin-polarised): from 44 s (48 atoms) to 5.3 min (80 atoms) on 16 vCPUs, summing to 9.7 min.", "Together these used 2.6 vCPU-hours."]}}